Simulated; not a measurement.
{"formula": "Cu3TaS4", "space_group": "Pmn2_1", "property": "refractive index and optical absorption", "method": {"name": "r²SCAN by independent particles, moved to HSE06's gap, without excitons, local fields, phonons or spin–orbit coupling", "program": "dft", "known_error": "In our tests on 54 crystals with direct gaps over 1.2 eV, it missed the refractive index measured below the gap by 3% on average, while Abbe numbers were about a quarter too high, and absorption near the edge was often only half the measured."}, "notes": ["The onsets share the error of HSE06's gap. In our tests on nine compounds of Cu with an early transition metal, HSE06 was usually too wide, by 0.3 eV on average, and in two such oxides of Ag it was within 0.25.", "Coordinates of k are in the reciprocal axes of the conventional cell.", "The remaining notes are on the crystal's structure and ground state.", "r²SCAN puts Cu's and Ag's filled d levels too high, so such a compound's gap is typically 0.6 to 1.1 eV too narrow, and can close."], "caution": "Some of these results are doubtful; see the notes after them.", "structure": {"cell": {"a": 7.445, "b": 6.459, "c": 6.243}, "sites": [["Cu", "2a", 0, 0.1619, 0], ["Cu", "4b", 0.249, 0.3304, 0.4981], ["Ta", "2a", 0, 0.8297, 0.5091], ["S", "2a", 0, 0.1644, 0.6342], ["S", "2a", 0, 0.8295, 0.1412], ["S", "4b", 0.2462, 0.3377, 0.132]], "relaxed_in": "r²SCAN", "starting_structure": "a calculated one from the Alexandria database"}, "values": {"refractive_index_at_long_wavelengths": 3.09, "electronic_permittivity": 9.54, "refractive_index_at_589_nm": 3.97, "refractive_index_at_589_nm_by_polarisation": {"along a": 3.89, "along b": 3.96, "along c": 4.05}, "birefringence_at_long_wavelengths": 0.093, "birefringence_at_589_nm": 0.16, "abbe_number": null, "onset_of_direct_absorption_at_1_per_μm_eV": 2.12, "onset_above_band_gap_eV": 0.31, "onset_of_direct_absorption_at_10_per_μm_eV": 2.34, "direct_absorption_at_589_nm_per_μm": 0.82, "efficiency_of_an_ideal_solar_cell_0.5_μm_thick_by_direct_absorption_percent": 17.5}, "measured": ["Measured on TaCu3S4 (P-43m): refractive index 2.45 (film, at 477 nm, optical interference fringes).", "Measured on TaCu3S4 (P-43m): refractive index 2.19 (film, at 852 nm, optical interference fringes)."], "ground_state": {"method": "r²SCAN", "program": "dft", "energy_above_hull_meV_per_atom": 64, "magnetic_order": "none"}, "notes_on_the_results": {"notes": ["Every transition is moved up by 0.71 eV, which makes the least direct gap 1.92 eV, as in HSE06. The band gap in HSE06 is 1.82 eV, and without phonons nothing is absorbed between the two.", "The transition across r²SCAN's least direct gap, at the zone-boundary point k = (0, 0.5, 0), is forbidden or nearly so: its Kane energy 2|p|²/m is under 0.01 eV. The first transition at that point whose mean Kane energy is 1 eV or more lies 2.20 eV higher.", "Some polarisation reaches 1 per μm at 2.06 eV, and at 2.25 eV all of them do, a spread of 0.19 eV. By axis, it is first reached at 2.06 eV along a, 2.12 eV along b and 2.25 eV along c.", "Up to 9 eV, the mean ε₂, smoothed by 0.1 eV, has peaks of 15 at 2.8 eV and 7.8 at 7.5 eV.", "Light of 589 nm lies above the direct gap, so the index there is the real part of a complex one, which we haven't tested and which can change fast with the wavelength. The mean index rises by 0.8498 from 656 to 486 nm, for an Abbe number of 3.5, which doesn't count, since the crystal absorbs at or near those wavelengths.", "Sunlight (AM1.5G) offers 19.2 mA/cm² above the band gap of 1.82 eV, of which a film 500 nm thick on a mirror, with no reflection at its front, absorbs 12.6 by direct transitions. With only the radiative loss of a perfect absorber with that gap, a film's efficiency would be 17.5%.", "The remaining notes are on the crystal's structure and ground state.", "The crystal lies 64 meV per atom above another structure of this formula, one from the Materials Project in space group P-43m."]}, "run_times": {"this_property": ["HSE06 single point with band energies (16 atoms, 54 k-points, bands at 9 k-points): 74 s on 16 vCPUs (Intel Xeon).", "r²SCAN single point with independent-particle optics (16 atoms, 72 k-points, 36-point k-mesh for the optics, 163 bands, k·p interpolation between the k-points): 2.2 min on 4 vCPUs (Intel Xeon).", "r²SCAN single point with independent-particle optics (16 atoms, 72 k-points, 1 k-point for the optics, 33 empty bands): 81 s on 4 vCPUs (Intel Xeon).", "Together these used 34 vCPU-minutes."]}}